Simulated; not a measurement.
{"formula": "Zr8Fe3Cu", "space_group": "C222", "property": "Bader charges", "method": {"name": "r²SCAN, with Bader's analysis of the density", "program": "our DFT code", "known_error": "In our tests on over 100 crystals, our DFT code's and VASP's mean charges of an element differed by 0.01 e in the median, and by about 0.3 e at most, in perchlorates, where our DFT code's match a calculation with all the electrons."}, "notes": ["Sites are numbered by element in the order of the structure's list, and are given only where an element's atoms differ by 0.05 e or more.", "A Bader charge is not an oxidation state: in a salt it's usually smaller, and in an alloy it also counts how the atoms share the space.", "Our own script averages the atoms' charges, and gives any maximum of the density on a bond between two like atoms of a non-metal or metalloid to those atoms.", "Electrons between the atoms, as in an electride, count as an atom's unless the density has a maximum there.", "The remaining notes are on the crystal's structure and ground state.", "r²SCAN puts the magnetic metals Cr, Fe and Co too low in energy beside many of their compounds, so one that has been made can seem unstable, most of all where that element is among its competing phases.", "r²SCAN can give a metal moments that are too large, or that the real one lacks, and can choose the wrong order."], "values": {"mean_charges_e": {"Zr": 0.74, "Fe": -1.48, "Cu": -1.47}, "charges_of_unlike_sites_e": {"Zr1": 0.69, "Zr2": 0.77, "Zr3": 0.75, "Fe1": -1.5, "Fe2": -1.52, "Fe3": -1.42}, "mean_basin_volumes_Å3": {"Zr": 18.8, "Fe": 19.8, "Cu": 19.0}}, "structure": {"cell": {"a": 5.286, "b": 9.329, "c": 9.275}, "sites": [["Zr", "4k", 0.25, 0.25, 0.5845], ["Zr", "4k", 0.25, 0.25, 0.9133], ["Zr", "8l", 0.2477, 0.4144, 0.2481], ["Fe", "2a", 0, 0, 0], ["Fe", "2b", 0, 0.5, 0], ["Fe", "2c", 0.5, 0, 0.5], ["Cu", "2d", 0, 0, 0.5]], "relaxed_in": "r²SCAN", "starting_structure": "a calculated one, made by putting other elements into a structure from the Materials Project or the Crystallography Open Database and relaxing it with the learned potential PET-OMat"}, "ground_state": {"method": "r²SCAN", "program": "our DFT code", "energy_above_hull_meV_per_atom": 93, "magnetic_order": "ferromagnetic"}, "run_times": {"this_property": ["Our DFT code, r²SCAN single point with Bader charges (12 atoms, 384 k-points, spin-polarised): 2.4 min on 16 vCPUs (AMD EPYC)."]}}